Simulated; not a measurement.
{"formula": "PbTe", "space_group": "Fm-3m", "property": "the elastic constants, and the bulk, shear and Young's moduli", "method": {"name": "small strains, starting from the crystal as relaxed in optB88-vdW", "program": "VASP 6.6.1", "run_in": "optB88-vdW", "as_run": ["VASP strained the relaxed crystal, in optB88-vdW."], "in_general": "The cell is strained slightly along each independent direction, its atoms are relaxed, and the elastic constants are read from the stresses, in the ground state's own method and magnetic order. The moduli are Hill's means for a dense polycrystal at 0 K. They say how a perfect crystal gives at first, and nothing of when it yields or breaks. Our DFT code, VASP or ABINIT gives the forces and stresses, and our own scripts fit the constants to them. Outside our DFT code they also relax the atoms, and they correct VASP's stress for its cutoff."}, "notes": ["VASP strained the relaxed crystal, in optB88-vdW."], "caution": "Some of these results are doubtful; see the notes after them.", "structure": {"cell": {"a": 6.555}, "sites": [["Pb", "4a", 0, 0, 0], ["Te", "4b", 0.5, 0.5, 0.5]], "relaxed_in": "optB88-vdW", "starting_structure": "a measured one from the Crystallography Open Database"}, "values": {"bulk_modulus_in_GPa": 41, "shear_modulus_in_GPa": 25, "Young's_modulus_in_GPa": 62}, "notes_on_the_results": {"notes": ["Elastic constants in GPa (atoms relaxed under strains of about 1%): C₁₁ = 113, C₁₂ = 4.9, C₄₄ = 13.8.", "A polycrystal, by Hill's mean: bulk modulus 40.9 GPa, shear modulus 24.7 GPa, Young's modulus 61.7 GPa, Poisson's ratio 0.25. The crystal is so anisotropic that the mean is only a rough guide, since Reuss's and Voigt's bounds put the shear modulus between 19.6 and 29.9 GPa."]}, "run_times": {"this_calculation": ["The learned potential PET-OMat, finite-difference Hessian to precondition DFT's relaxation, 2 runs (2 atoms): 1 s each on 4 vCPUs (AMD EPYC).", "VASP, optB88-vdW relaxation in a fixed cell for the elastic constants, 2 runs (2 atoms, 7×7×7 k-mesh, 1 step): 30 to 37 s each on 16 vCPUs.", "Together these used 18 vCPU-minutes."]}}